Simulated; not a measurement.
{"formula": "MnGa2AsO8", "space_group": "Cmmm", "property": "magnetic ground state among collinear orders", "method": {"name": "r²SCAN+U (U = 1.7 eV on Mn)", "program": "dft", "known_error": "On oxides and halides with a U in our tests, it told rightly whether a magnet has a net moment or is an antiferromagnet in 158 of 184, missed measured ordered moments by 0.3 μB on average, and gave an order to 10 of 11 that really have none. Its competing phases and elements may have used any of our builds. Put on one zero, their energies agreed within 0.13 meV per atom in nine of ten, but about one magnetic run in fifty ended in another state."}, "notes": ["The moments are spins alone, and a site's is that within a sphere whose radius is about 0.4 of its atom's shortest bond.", "A label such as O1 counts that element's sites, in the structure's order.", "The polarisation is averaged over about 0.1 eV.", "Moments that are too large can reverse the polarisation's sign, as they do in iron."], "caution": "Some of these results are doubtful; see the notes after them.", "values": {"magnetic_order": "ferromagnetic", "kind_of_order_is_decided_in_this_method": true, "net_moment_μB_per_formula_unit": 2.34, "magnetisation_T": 0.24, "site_moments_μB": {"Mn": 2.53, "O1": -0.15, "O3": -0.06}, "spin_polarisation_at_fermi_level_percent": 57, "list_of_orders": [{"order": "parallel spins", "energy_meV_per_magnetic_atom": 0}, {"order": "spins opposed in none of the Mn–Mn pairs at 4.47 Å, all at 5.80 Å and none at 6.20 Å", "energy_meV_per_magnetic_atom": 2.2}, {"order": "spins opposed in half of the Mn–Mn pairs at 4.47 Å, all at 5.80 Å and none at 6.20 Å", "energy_meV_per_magnetic_atom": 19.4}, {"order": "spins opposed in half of the Mn–Mn pairs at 4.47 Å, none at 5.80 Å and all at 6.20 Å", "energy_meV_per_magnetic_atom": 30}, {"order": "spins opposed in all of the Mn–Mn pairs at 4.47 Å, none at 5.80 Å and none at 6.20 Å", "energy_meV_per_magnetic_atom": 33}]}, "structure": {"cell": {"a": 6.196, "b": 6.443, "c": 5.8}, "sites": [["Mn", "2a", 0, 0, 0], ["Ga", "4l", 0, 0.5, 0.2511], ["As", "2d", 0, 0, 0.5], ["O", "4g", 0.2987, 0, 0], ["O", "4h", 0.2936, 0, 0.5], ["O", "8n", 0, 0.1857, 0.2581]], "relaxed_in": "r²SCAN+U (U = 1.7 eV on Mn)", "starting_structure": "a calculated one from the Alexandria database"}, "ground_state": {"method": "r²SCAN+U", "program": "dft", "energy_above_hull_meV_per_atom": 93}, "notes_on_the_results": {"notes": ["By their coarse meshes of k-points, the list's energies can be several meV off.", "This is the lowest state found from 12 collinear starts. The list's distances and energies, per Mn, are from rougher runs with fewer k-points, on the structure relaxed from parallel spins. With the full k-points, and relaxed only where that promised a gain, the best other state lies 4.7 meV per Mn higher. The list leaves out further states, from +32 up.", "The electrons with a U may settle in several states, and this is the lowest that a search found in this cell.", "The ground state's Fermi level lies about 0.6 eV below a gap of about 1.5 eV, with 1 hole between them for every 12 atoms.", "The crystal comes out as a metal with its U, which suits insulators: a U favours moments, and an order of charges or orbitals that would open a gap can be missed."]}}